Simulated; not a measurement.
{"property": "binding energies and charge levels of a defect pair", "host": "rutile GeO₂", "formula": "GeO2", "space_group": "P4_2/mnm", "defect": "Sb on a site of Ge next to a vacancy of O", "symbol": "Sb_Ge–v_O", "method": "The defects' values and the gaps are calculated by DFT, and not measured. The main ones are the hybrid HSE06's, with PBE0's and r²SCAN's beside them where those were obtained. The program is the DFT code, a plane-wave PAW code, at 420 eV, with one mean-value k-point in each supercell. In every functional the cell is held at r²SCAN's lattice, and the host's sites and the distances between them are r²SCAN's. At each charge r²SCAN relaxed many starts in the small cell (sites, bonds made or broken, spins and random moves), and the best of those in the main cell. HSE06 then relaxed the best few at the charges that might be stable, with further starts where a carrier might settle on one atom. PBE0, whose gap is wider, relaxed HSE06's lowest states again. Charged cells have Kumagai and Oba's correction (Phys. Rev. B 89, 195205), by our own code, with the static permittivity. Band edges are the perfect crystal's in the same functional, a hybrid's from a coarse mesh plus r²SCAN's change to a fine one, and they aren't shifted to the measured gap. As a check of the size, r²SCAN's lowest structures were relaxed again in the large cell. There is no spin–orbit coupling, dispersion term or vibrational energy. Each run's spin is collinear and fixed. Open shells with no net spin were tried only on dangling bonds in a covalent crystal, or where some moments had turned over by themselves. Holes on separate anions were mostly tried only with parallel spins, so their net spin is undecided.", "known_error": "Against 60 measured levels of pairs, most of them in Si and none a deep one in an oxide, this method's HSE06 missed by 0.09 eV on average and by at most 0.42, so close levels or spins may be in the wrong order, and 14 of the 60 came out metastable or at or beyond a band's edge. Against 18 measured binding energies HSE06 missed by 0.21 eV on average and by at most 0.74, nearly always binding too strongly. Other functionals' values weren't checked against measurements. Levels in wide-gap oxides and nitrides are probably less sure, since they move with the share of exact exchange. The large cell moved about 95% of r²SCAN's levels and bindings by 0.09 eV or less, though it tends to move a layered host's further. Searching 61 defects again, with three times the random moves, found a lower state in HSE06 for 5 of them, by 0.2 to 0.5 eV, and at 7 of 183 stable charges.", "definitions": "The two parts are nearest neighbours of their kinds of site, and an interstitial lies beside its partner or on an atom beside it. A binding energy is the separate parts' energy less the pair's, so it's positive where they attract. At a fixed charge the parts share it in the cheapest way that their counted states allow, which may leave a hole (h⁺) or an electron (e⁻) to the crystal. At a given Fermi level each has its own stable charge, and electrons come and go at that level. A neutral defect is the lowest of its neutral state and its charged ones with their carriers given to the crystal, at the band's edge or self-trapped. Each charge has the lowest sites, shape and spin that were found for it, so a level may join states on unlike sites. Levels are thermodynamic. Stable charges, structures and unlabelled values are HSE06's. A level at or just beyond an edge is of a localised state, and may lie inside the real gap, above all where HSE06's is too narrow. Another functional's values are for the same charges, from its own valence band, and may lie outside its own gap. They're left out where no such state was obtained in it, or its lowest isn't counted. A state isn't counted if a carrier has over 30% of its weight spread on the far half of the atoms, so shallow, hydrogen-like levels are missing, and such a donor or acceptor shows as charged across the gap. Nor is one in which the host breaks down at an extreme charge, by joining its anions with more holes than the parts bring or by further atoms leaving their sites, though most that have a milder charge's shape do count, as do most pairs with v_O at +2. Such states weren't searched in full. A state's energy is its cell's less the perfect cell's, with its electrons exchanged at the valence band's top and no reservoir for its atoms. Its nearest atoms are in Å from its middle. An atom's moment is the spin in its share of the cell, which can be a neighbour's dangling bond's. A small v is a vacancy.", "notes_with_values_in_HSE06_unless_they_name_another_method": [], "band_gap_eV": {"HSE06": 3.74, "PBE0": 4.47, "r2SCAN": 2.52}, "binding_energies": {"at_fixed_charge": [{"reaction": "Sb_Ge(+1) + v_O(+2) → Sb_Ge–v_O(+3)", "binding_eV": {"HSE06": -1.47, "PBE0": -1.48, "r2SCAN": -1.42, "r2SCAN_in_the_large_cell": -1.42}}, {"reaction": "Sb_Ge(+1) + v_O(0) → Sb_Ge–v_O(+1)", "binding_eV": {"HSE06": 1.35, "PBE0": 1.35, "r2SCAN": 1.29, "r2SCAN_in_the_large_cell": 1.28}}], "by_fermi_level_in_HSE06": [{"fermi_level": "the valence band's top", "reaction": "Sb_Ge(+1) + v_O(+2) → Sb_Ge–v_O(+3)", "binding_eV": {"HSE06": -1.47}}, {"fermi_level": "mid-gap", "reaction": "Sb_Ge(+1) + v_O(+2) + 2 e⁻ → Sb_Ge–v_O(+1)", "binding_eV": {"HSE06": -0.16}}, {"fermi_level": "the conduction band's bottom", "reaction": "Sb_Ge(+1) + v_O(0) → Sb_Ge–v_O(+1)", "binding_eV": {"HSE06": 1.35}}], "between_neutral_defects_in_HSE06": {"binding_eV": {"HSE06": 1.35}, "with_their_carriers_in_the_crystal": ["Sb_Ge–v_O(+1)", "Sb_Ge(+1)"]}, "further_apart_in_r2SCAN": {"charge": 3, "about": "Some pairings beyond nearest neighbours, on the nearest pair's kinds of site, each relaxed once at its spin, with no search. A negative energy means that it's bound more strongly.", "pairings": [{"sites_apart_Å": 3.35, "energy_above_the_nearest_pair_eV": {"r2SCAN": -0.91}}, {"sites_apart_Å": 3.45, "energy_above_the_nearest_pair_eV": {"r2SCAN": -0.97}}, {"sites_apart_Å": 3.93, "energy_above_the_nearest_pair_eV": {"r2SCAN": -0.99}}, {"sites_apart_Å": 4.33, "energy_above_the_nearest_pair_eV": {"r2SCAN": -0.8}}, {"sites_apart_Å": 4.41, "energy_above_the_nearest_pair_eV": {"r2SCAN": -1.03}}]}}, "stable_charges_in_HSE06": [3, 1], "charge_transition_levels": [{"transition": "(+3/+1)", "above_valence_band_eV": {"HSE06": 1.21, "PBE0": 1.61, "r2SCAN": 0.28, "r2SCAN_in_the_large_cell": 0.32}, "below_conduction_band_in_HSE06_eV": 2.52}], "levels_of_metastable_charges_between": [{"transition": "(+3/+2)", "above_valence_band_eV": {"HSE06": 1.25, "PBE0": 1.65, "r2SCAN": 0.26, "r2SCAN_in_the_large_cell": 0.29}, "below_conduction_band_in_HSE06_eV": 2.49}, {"transition": "(+2/+1)", "above_valence_band_eV": {"HSE06": 1.18, "PBE0": 1.57, "r2SCAN": 0.3, "r2SCAN_in_the_large_cell": 0.35}, "below_conduction_band_in_HSE06_eV": 2.56}], "levels_at_or_just_beyond_an_edge_in_HSE06": [{"transition": "(+1/0)", "above_valence_band_eV": {"HSE06": 3.94, "PBE0": 4.34, "r2SCAN": 2.97}, "below_conduction_band_in_HSE06_eV": -0.2, "below_conduction_band_in_PBE0_eV": 0.13}], "parts_alone": {"Sb_Ge": {"stable_charges_in_HSE06": [1], "charge_transition_levels": []}, "v_O": {"stable_charges_in_HSE06": [2, 0], "charge_transition_levels": [{"transition": "(+2/0)", "above_valence_band_eV": {"HSE06": 2.63, "PBE0": 3.02, "r2SCAN": 1.64, "r2SCAN_in_the_large_cell": 1.67}, "below_conduction_band_in_HSE06_eV": 1.11}], "levels_of_metastable_charges_between": [{"transition": "(+2/+1)", "above_valence_band_eV": {"HSE06": 2.74, "PBE0": 3.14, "r2SCAN": 1.69, "r2SCAN_in_the_large_cell": 1.75}, "below_conduction_band_in_HSE06_eV": 1.0}, {"transition": "(+1/0)", "above_valence_band_eV": {"HSE06": 2.52, "PBE0": 2.9, "r2SCAN": 1.58, "r2SCAN_in_the_large_cell": 1.6}, "below_conduction_band_in_HSE06_eV": 1.22}]}}, "states": [{"method": "HSE06", "charge": 3, "stable_for_fermi_levels_eV": [0.0, 1.21], "net_spin_μB": 0, "structure": "One Sb lies on a 6-fold site of Ge, with 5 O at 1.87 to 1.93 Å. A 3-fold site of O is empty, 2.07 Å from the Sb.", "energy_eV": {"HSE06": -1627.956}, "of_which_Kumagai_Oba_correction_eV": 1.305, "nearest_atoms": ["Sb -0.48 -0.48 0.79", "O -1.29 -1.29 2.26", "O -1.12 -1.12 -0.88", "O -1.69 1.01 0.63", "O 1.01 -1.69 0.63", "O 0.47 0.47 2.17", "Ge -0.48 -0.48 -2.45", "Ge 2.00 2.00 -0.79", "O 2.58 0.92 0.60", "O 0.92 2.58 0.60", "O 0.93 2.60 -2.17", "O 2.60 0.93 -2.17", "O 0.97 -1.66 -2.22", "O -1.66 0.97 -2.22"], "next_state_found": {"method": "HSE06", "higher_by_eV": {"HSE06": 0.15}, "net_spin_μB": 0, "structure": "One Sb lies on a 6-fold site of Ge, with 5 O at 1.85 to 1.92 Å. A 3-fold site of O is empty, 2.11 Å from the Sb."}}, {"method": "HSE06", "charge": 2, "stable_for_fermi_levels_eV": null, "net_spin_μB": 1, "structure": "One Sb lies on a 6-fold site of Ge, with 5 O at 1.96 to 2.00 Å. A 3-fold site of O is empty, 1.80 Å from the Sb. Its largest moments, in μB, are 0.39 on Sb and 0.12 on O.", "energy_eV": {"HSE06": -1626.707}, "of_which_Kumagai_Oba_correction_eV": 0.641}, {"method": "HSE06", "charge": 1, "stable_for_fermi_levels_eV": [1.21, 3.74], "net_spin_μB": 0, "structure": "One Sb lies 0.33 Å from a 6-fold site of Ge, with 5 O at 2.00 to 2.10 Å. A 3-fold site of O is empty, 1.57 Å from the Sb.", "energy_eV": {"HSE06": -1625.527}, "of_which_Kumagai_Oba_correction_eV": 0.183, "nearest_atoms": ["Sb -0.33 0.33 -0.63", "O 0.39 -0.39 -2.35", "O 0.88 1.95 -0.81", "O -1.95 -0.88 -0.81", "O -1.44 1.44 0.72", "Ge -0.65 0.65 2.18", "O -1.33 1.32 -2.19", "Ge 1.82 -1.82 0.62", "O 0.79 -2.47 2.01", "O 2.47 -0.79 2.01"]}, {"method": "HSE06", "charge": 0, "stable_for_fermi_levels_eV": null, "net_spin_μB": 1, "structure": "One Sb lies 0.31 Å from a 6-fold site of Ge, with 5 O at 2.05 to 2.12 Å. A 3-fold site of O is empty, 1.58 Å from the Sb. Its largest moments, in μB, are 0.38 on Ge and 0.12 on Sb.", "energy_eV": {"HSE06": -1621.59}, "of_which_Kumagai_Oba_correction_eV": 0}, {"method": "HSE06", "charge": -1, "stable_for_fermi_levels_eV": null, "net_spin_μB": 0, "structure": "One Sb lies on a 6-fold site of Ge, with 5 O at 2.10 to 2.12 Å. A 3-fold site of O is empty, 1.68 Å from the Sb.", "energy_eV": {"HSE06": -1617.47}, "of_which_Kumagai_Oba_correction_eV": 0.087}], "search": {"charges_tried": [-1, 0, 1, 2, 3], "r2SCAN_relaxations_in_the_small_cell": 240, "r2SCAN_relaxations_in_the_main_cell": 24, "HSE06_relaxations": 10}, "host_crystal": {"lattice": "relaxed in r²SCAN", "primitive_cell_Å": ["0.0000 0.0000 2.8698", "4.4105 0.0000 0.0000", "0.0000 4.4105 0.0000"], "atoms_Å": ["Ge 0.0000 0.0000 0.0000", "Ge 2.2052 2.2052 1.4349", "O 1.3496 1.3496 0.0000", "O 3.0609 3.0609 0.0000", "O 0.8556 3.5549 1.4349", "O 3.5549 0.8556 1.4349"], "static_permittivity_in_r2SCAN_xx_yy_zz": [14.1, 14.1, 10.4], "supercells": {"small": {"atoms": 84, "nearest_image_Å": 9.7}, "main": {"atoms": 144, "nearest_image_Å": 12.3, "matrix": [[3, 0, 2], [-3, 2, 0], [-3, 0, 2]], "k_point": [0.23, -0.23, 0.25]}, "large": {"atoms": 360, "nearest_image_Å": 16.4}}}, "run_times": ["search of many r²SCAN relaxations, four at a time, in the small cell, 10 runs (83 to 84 atoms): 712 to 1,173 s each on 16 vCPUs (AMD EPYC, Intel Xeon).", "r²SCAN relaxation, in the main cell, 30 runs: 38 to 124 s each on 8 vCPUs (AMD EPYC).", "HSE06 band edges, in the primitive cell (6 atoms): 9 s on 32 vCPUs (AMD EPYC).", "r²SCAN band edges, in the primitive cell, 2 runs (6 atoms): 5 to 11 s each on 32 vCPUs (AMD EPYC).", "HSE06 relaxation, in the main cell, 11 runs: 5 to 11 s each on one H100.", "r²SCAN relaxation, in the large cell, 5 runs: 5 to 19 s each on one H100.", "PBE0 relaxation, in the main cell, 5 runs: 5 to 8 s each on one H100.", "PBE0 band edges, in the primitive cell (6 atoms): 12 s on 32 vCPUs (AMD EPYC)."]}